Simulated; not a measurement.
{"formula": "GdTaC2", "space_group": "R-3m", "property": "electric field gradients and quadrupole couplings", "method": {"name": "r²SCAN", "program": "dft", "known_error": "In our tests on 74 crystals, none a known magnet or with a U, 83 quadrupole couplings lay typically 10% from the measured ones, but small ones can be far off, and in four salts with nearly degenerate d orbitals Fe's Mössbauer splittings were mostly 1.6 to 3 times too large."}, "notes": ["The gradients are for atoms at rest. Vzz is the tensor's principal value of largest size. A coupling is the size of eQVzz/h, for the isotope's tabulated quadrupole moment Q (Stone, IAEA, INDC(NDS)-0833, 2021).", "Spin–orbit coupling is left out, which can move the gradients at and beside Gd and Ta. In our tests it moved some heavy elements' by next to nothing, and Bi's in Bi₂Se₃ by over half.", "The gradient at Gd is less sure than the known error says: in our tests on three metals, Gd's was 0.4 to 1.6 times the measured one.", "The gradients are those of the magnetic state, whose order, uneven filling of the orbitals or slight distortion can give a site a gradient or an asymmetry that the structure's symmetry forbids. Where it makes a site's atoms differ, the largest is given. An NQR line leaves out the hyperfine field of that order, which would split it.", "The remaining notes are on the crystal's structure and ground state.", "r²SCAN can choose the wrong magnetic order in a metal."], "caution": "Some of these results are doubtful; see the notes after them.", "values": {"sites": {"Gd": {"Vzz_1e21_V_per_m2": -6.66, "asymmetry": 0.0, "Vzz_axis": "along c", "isotope": "155Gd", "quadrupole_coupling_size_MHz": 205, "highest_NQR_line_MHz": 102}, "Ta": {"Vzz_1e21_V_per_m2": -7.69, "asymmetry": 0.0, "isotope": "181Ta", "quadrupole_coupling_size_MHz": 589, "highest_NQR_line_MHz": 126}, "C": {"Vzz_1e21_V_per_m2": 0.08, "asymmetry": 0.0}}}, "structure": {"cell": {"a": 3.306, "c": 16.963}, "sites": [["Gd", "3a", 0, 0, 0], ["Ta", "3b", 0, 0, 0.5], ["C", "6c", 0, 0, 0.2378]], "relaxed_in": "r²SCAN", "starting_structure": "a calculated one, made by putting other elements into a structure from the Materials Project or the Crystallography Open Database and relaxing it with the learned potential PET-OMat"}, "ground_state": {"method": "r²SCAN", "program": "dft", "energy_above_hull_meV_per_atom": 0, "magnetic_order": "antiferromagnetic", "kind_of_order_is_decided_in_this_method": false}, "notes_on_the_results": {"notes": ["At Ta and C, a coarser mesh of k-points may change the gradient by up to a quarter, or by 0.04 × 10²¹ V/m² where it is small.", "The remaining notes are on the crystal's structure and ground state.", "The magnetic order is undecided, since the lowest states are too close to rank with confidence."]}, "run_times": {"this_property": ["r²SCAN single point with electric field gradients, 2 runs (16 atoms, spin-polarised): 2.0 min (961 k-points) and 3.5 min (529 k-points) on 16 vCPUs (Intel Xeon)."]}}